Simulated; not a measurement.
{"formula": "Na4Pd3RhO8", "space_group": "C2/m", "property": "band gap", "method": {"name": "HSE06, without phonons or spin–orbit coupling", "program": "dft", "known_error": "In our one test on a magnet of a 4d or 5d metal HSE06's gap was about 2 eV wider than the measured one, and in 44 magnetic insulators of 3d metals it missed by 0.7 eV on average."}, "notes": ["Whether the gap is direct is left open, since the calculated cell is nearly 2 copies of a smaller one, whose bands it folds together.", "An atomic sphere holds only a third to three quarters of a 4d or 5d ion's spin.", "The remaining notes are on the crystal's structure and ground state.", "Without a U, r²SCAN can turn an insulating oxide or halide with moments into a metal.", "r²SCAN can give a metal moments that are too large, or that the real one lacks, and can choose the wrong order."], "caution": "Some of these results are doubtful; see the notes after them.", "values": {"band_gap_eV": 1.42, "gap_type": null, "least_direct_gap_eV": null, "sizes_of_the_largest_moments_within_atomic_spheres_μB": {"Rh": 0.58}}, "structure": {"cell": {"a": 11.671, "b": 6.009, "c": 5.988, "beta": 115.79}, "sites": [["Na", "2a", 0, 0, 0], ["Na", "2b", 0, 0.5, 0], ["Na", "4f", 0.25, 0.25, 0.5], ["Pd", "2c", 0, 0, 0.5], ["Pd", "4e", 0.25, 0.25, 0], ["Rh", "2d", 0, 0.5, 0.5], ["O", "4i", 0.1899, 0, 0.7473], ["O", "4i", 0.3163, 0, 0.2524], ["O", "8j", 0.0351, 0.2504, 0.315]], "relaxed_in": "r²SCAN", "starting_structure": "a calculated one from the Alexandria database"}, "ground_state": {"method": "r²SCAN", "program": "dft", "energy_above_hull_meV_per_atom": 42, "band_gap_eV": 0.0, "magnetic_order": "ferromagnetic", "kind_of_order_is_decided_in_this_method": false}, "notes_on_the_results": {"notes": ["HSE06 can hold up moments and open a false gap in a compound of a 4d or 5d metal that is really a metal, as many ruthenates and molybdates are.", "The structure was relaxed as a metal's, since r²SCAN leaves it no gap.", "The remaining notes are on the crystal's structure and ground state.", "The magnetic order is undecided, since the lowest states are too close to rank with confidence.", "The ground state's Fermi level lies about 0.3 eV below a gap of about 0.7 eV, with 1 hole between them for every 16 atoms.", "The ground state leaves out spin–orbit coupling, which is strong on Rh, and can change or remove the moments, and with them the order and any gap."]}, "run_times": {"this_property": ["HSE06 single point with band energies, 2 runs (16 atoms, 105 k-points, spin-polarised): 96 s (bands at 11 k-points) and 2.7 min (bands at 5 k-points) on 16 vCPUs (Intel Xeon)."]}}